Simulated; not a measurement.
{"formula": "La2Ir", "space_group": "P4_2/mnm", "property": "Bader charges", "method": {"name": "r²SCAN, with Bader's analysis of the density", "program": "our DFT code", "known_error": "In our tests on over 100 crystals, our DFT code's and VASP's mean charges of an element differed by 0.01 e in the median, and by about 0.3 e at most, in perchlorates, where our DFT code's match a calculation with all the electrons."}, "notes": ["A Bader charge is not an oxidation state: in a salt it's usually smaller, and in an alloy it also counts how the atoms share the space.", "Our own script averages the atoms' charges, and gives any maximum of the density on a bond between two like atoms of a non-metal or metalloid to those atoms.", "Electrons between the atoms, as in an electride, count as an atom's unless the density has a maximum there.", "The values leave out spin–orbit coupling."], "caution": "The crystal's structure or ground state is in some doubt; see the notes after the results.", "values": {"mean_charges_e": {"La": 1.15, "Ir": -2.3}, "mean_basin_volumes_Å3": {"La": 30.7, "Ir": 40.0}}, "structure": {"cell": {"a": 6.85, "c": 4.32}, "sites": [["La", "4f", 0.3068, 0.3068, 0], ["Ir", "2a", 0, 0, 0]], "relaxed_in": "r²SCAN", "starting_structure": "a calculated one from the Alexandria database"}, "ground_state": {"method": "r²SCAN", "program": "our DFT code", "energy_above_hull_meV_per_atom": 6, "magnetic_order": "none"}, "notes_on_the_results": {"notes": ["The remaining notes are on the crystal's structure and ground state.", "The crystal's relaxation began in space group Pnnm with 6 atoms in the primitive cell, and ended within 0.03 Å of the higher symmetry of space group P4_2/mnm.", "The crystal lies 6 meV per atom above another structure of this formula, one from Alexandria in space group Pnma."]}, "run_times": {"this_property": ["Our DFT code, r²SCAN single point with Bader charges (6 atoms, 400 k-points): 23 s on 4 vCPUs (AMD EPYC)."]}}